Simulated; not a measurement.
{"formula": "CdAsCl", "space_group": "P2_1/m", "property": "effective masses", "method": {"name": "r²SCAN+rVV10 without spin–orbit coupling or phonons, as the bare bands' conductivity masses, averaged over each edge's carriers at 300 K", "program": "The DFT code and BoltzTraP2 26.3.1"}, "notes": ["The layers lie in the ab plane.", "A carrier's mass is the harmonic mean over directions.", "The distance to the next band is the least at one k-point, among the states within 0.1 eV of the edge.", "Coordinates of k are in the reciprocal axes of the conventional cell."], "caution": "Some of these results are doubtful; see the notes after them.", "values": {"electron_mass_mₑ": 0.25, "electron_masses_by_direction_mₑ": {"along b": 0.14, "at 2° from the normal to the ab plane": 0.28, "at 2° from a": 0.78}, "electron_mass_within_layers_mₑ": 0.23, "electron_density_of_states_mass_mₑ": 0.43, "effective_density_of_conduction_states_at_300_K_per_cm3": 7.1e+18, "conduction_bottom_at": "near k = (0.07, 0, −0.51)", "distance_to_the_next_conduction_band_eV": 1.09, "hole_mass_mₑ": 0.66, "hole_masses_by_direction_mₑ": {"at 27° from [10−1]": 0.3, "at 6° from [101]": 1.1, "along b": 3.7}, "hole_mass_within_layers_mₑ": 0.66, "hole_density_of_states_mass_mₑ": 1.2, "effective_density_of_valence_states_at_300_K_per_cm3": 3.3e+19, "valence_top_at": "Γ", "distance_to_the_next_valence_band_eV": 1.83}, "structure": {"cell": {"a": 4.562, "b": 3.813, "c": 8.524, "beta": 95.67}, "sites": [["Cd", "2e", -0.0489, 0.25, 0.2627], ["As", "2e", 0.4538, 0.25, 0.0884], ["Cl", "2e", 0.7596, 0.25, 0.5961]], "relaxed_in": "r²SCAN+rVV10", "starting_structure": "a calculated one from the Alexandria database"}, "ground_state": {"method": "r²SCAN+rVV10", "program": "dft", "energy_above_hull_meV_per_atom": 77, "magnetic_order": "none"}, "notes_on_the_results": {"notes": ["The gap of these bands, 0.33 eV, is well under HSE06's with spin–orbit coupling, 0.72, so a light band's mass is probably too light.", "The remaining notes are on the crystal's structure and ground state.", "The crystal's relaxation moved far from the starting structure.", "In r²SCAN+rVV10, a gap as narrow as this crystal's is often half the real one, or less."], "on_the_method": {"known_error": "These bands' gap is far from HSE06's, which our tests don't cover, and a light band's mass can then be off by a factor of two or more."}}, "run_times": {"this_property": ["r²SCAN+rVV10 single point with band energies, 2 runs (6 atoms, 144 k-points): 12 s (bands at 1 k-point) and 23 s (bands at 105 k-points) on 4 vCPUs (Intel Xeon).", "r²SCAN+rVV10 single point with band energies, 4 runs (6 atoms, 144 k-points): from 10 s (bands at 281 k-points) to 15 s (bands at 320 k-points) on 16 vCPUs (Intel Xeon), summing to 53 s.", "BoltzTraP2, band interpolation and Boltzmann transport (6 atoms, 2 bands, 605 irreducible k-points): 4 s on 4 vCPUs (AMD EPYC).", "Together these used 17 vCPU-minutes."]}}